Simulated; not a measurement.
{"formula": "SrLaInO4", "space_group": "Pca2_1", "property": "point defect", "of": {"defect": "Zr on La's site"}, "method": {"name": "DD-RSH-CAM supercell at one k-point, with the atoms held where r²SCAN left them after a search in PBEsol, and corrected for its size", "program": "VASP 6.6.1, with our DFT code for the band gap and the permittivities, and pydefect 0.10.1 for the correction", "known_error": "Seventeen donors' levels were 0.19 eV from measured ones on average, but the six deeper than 0.1 eV were 0.4 off and the worst 1.7."}, "notes": ["Charges from +1 to −1 were calculated, in a supercell of 112 atoms whose images lie 11.9 Å apart. There, at one mean-value k-point, away from Γ, VASP relaxed eleven defect structures with PBEsol, and then, with r²SCAN, the best at each charge that the defect held. A relaxation stops, often at its first step in the second functional, once it is predicted to gain under 4 meV more in the first or 8 meV in the second, and that gain is counted. One that runs out of steps may have up to 50 meV left. The size correction (after Kumagai and Oba) uses a static permittivity of 17.6 to 17.9 by axis.", "VASP then ran DD-RSH-CAM on three of the defect's structures and on the perfect cell, with the atoms held. Those are the states that were stable in r²SCAN or might become so, with any other spin that lay lowest in PBEsol but that neither of the two could hold, and the hybrid hasn't tested any other charge. The valence-band top is the perfect cell's highest level, moved by r²SCAN's step from its k-point to the true top, and the gap of 5.5 eV is DD-RSH-CAM's by our DFT code. DD-RSH-CAM's share of exact exchange falls from 100% at short range to 25% at long range, which is the inverse of the crystal's electronic permittivity, and is half way between at 0.3 Å.", "Each charge's spin was chosen at a k-point that splits degenerate levels, and in PBEsol unless another came close there, so a higher one may be the true one. Only the nearest neighbours are listed, so longer bonds may be left out.", "In our tests on nine oxides of Zn, Cd or main-group metals, DD-RSH-CAM's gap was always wider than the measured one, by 0.7 eV on average. So this gap may be too wide, and levels may lie nearer one edge or both than is given.", "The remaining notes are on the crystal's structure and ground state.", "The gap in r²SCAN is typically 20 to 30% too narrow, by our tests."], "caution": "Some of these results are doubtful; see the notes after them.", "values": {"host_band_gap_eV": 5.51, "stable_charges": [1, -1], "transition_levels": [{"charges": "+1/-1", "above_valence_band_eV": 4.87, "below_conduction_band_eV": 0.64}]}, "structure": {"cell": {"a": 12.557, "b": 5.945, "c": 5.86}, "sites": [["Sr", "4a", 0.1477, 0.2067, 0], ["La", "4a", 0.146, 0.6932, 0.4808], ["In", "4a", 0.0005, 0.2461, 0.4895], ["O", "4a", 0.0281, 0.46, 0.7804], ["O", "4a", 0.0324, 0.9511, 0.69], ["O", "4a", 0.1696, 0.3008, 0.4138], ["O", "4a", 0.1744, 0.7756, 0.0823]], "relaxed_in": "r²SCAN", "starting_structure": "a calculated one from the Materials Project"}, "ground_state": {"method": "r²SCAN", "program": "our DFT code", "energy_above_hull_meV_per_atom": 35, "magnetic_order": "none"}, "notes_on_the_results": {"notes": ["As the Fermi level rises through the gap, the defect's charge goes from +1 to −1. (+1/−1) lies 4.87 eV above the valence-band top and 0.64 eV below the conduction-band bottom. It takes more than one electron at once (negative U), and there the charge 0 lies 0.62 eV higher by a hydrogen-like estimate.", "Counting from the valence-band top, the study from r²SCAN's energies, in HSE06's gap of 4.3 eV, has (+1/−1) at 4.00 eV. That puts (+1/−1) 0.31 eV below HSE06's conduction-band bottom.", "At a charge of +1, it has 6 O at 2.06 to 2.33 Å, where La had 6 O at 2.38 to 2.68 Å. At a charge of −1, it has 6 O at 1.92 to 2.37 Å, where La had 6 O at 2.38 to 2.68 Å, and lies 0.3 Å off the site, and one O atom has moved 1.0 Å towards the defect's site.", "Where Zr has a partly filled d or f shell, its levels are less sure, since its structures and spins come from semilocal functionals, and a hybrid too can misplace such a shell. At a charge of −1 the extra electrons spread widely from each of the search's usual starting structures that settled in PBEsol, whose conduction band lies too low. So four distorted starting structures were relaxed again at a k-point where that band lies 0.65 eV higher. The lowest structure that kept those electrons localised was relaxed in r²SCAN at the usual k-point, and kept them there too."]}, "run_times": {"this_property": ["Our DFT code, r²SCAN DFPT permittivity and Born charges with their ground state (28 atoms, 24 k-points, further k-points of its own for the field's response): 62 s on 16 vCPUs (AMD EPYC).", "Our DFT code, RPA@r²SCAN dielectric matrix at one q-point with its ground state (28 atoms, 2 k-points, 1,825 empty bands, 150 eV screening cutoff): 89 s on 16 vCPUs (AMD EPYC).", "Our DFT code, DD-RSH-CAM single point (28 atoms, 18 k-points): 3.0 min on 16 vCPUs (Intel Xeon 6975P-C).", "Our DFT code, DD-RSH-CAM's screened stand-in single point with band energies (28 atoms, 18 k-points, bands at 1 k-point): 4.8 min on 16 vCPUs (Intel Xeon).", "Our DFT code, r²SCAN single point (28 atoms, 24 k-points): 27 s on 4 vCPUs (Intel Xeon 6975P-C).", "Our DFT code, HSE06 single point with band energies (28 atoms, 18 k-points, bands at 1 k-point): 2.5 min on 16 vCPUs (AMD EPYC).", "Our DFT code, r²SCAN single point with band energies (28 atoms, 75 k-points, bands at 4 k-points): 16 s on 4 vCPUs (AMD EPYC 9R05).", "Our DFT code, r²SCAN DFPT Γ-point phonons, permittivity and Born charges with their ground state (28 atoms, 24 k-points, further k-points of its own for the field's response): 7.1 min on 4 vCPUs (Intel Xeon 6975P-C).", "pydefect, finite-size charge corrections, 20 runs: 2 to 4 s each on 4 vCPUs, summing to 49 s.", "Its runs, timed or not, include those on the perfect crystal, and the semilocal search for the defect's structures."]}}